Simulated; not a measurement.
{"formula": "Cu2GeS3", "space_group": "Cc", "property": "the elastic constants, and the bulk, shear and Young's moduli", "method": {"name": "small strains, starting from the crystal as relaxed in MS2", "program": "VASP 6.6.1", "run_in": "MS2", "as_run": ["VASP strained the relaxed crystal, in MS2."], "in_general": "The cell is strained slightly along each independent direction, its atoms are relaxed, and the elastic constants are read from the stresses, in the ground state's own method and magnetic order. The moduli are Hill's means for a dense polycrystal at 0 K. They say how a perfect crystal gives at first, and nothing of when it yields or breaks. Our DFT code, VASP or ABINIT gives the forces and stresses, and our own scripts fit the constants to them. Outside our DFT code they also relax the atoms, and they correct VASP's stress for its cutoff."}, "notes": ["VASP strained the relaxed crystal, in MS2."], "structure": {"cell": {"a": 6.412, "b": 11.209, "c": 6.437, "beta": 108.95}, "sites": [["Cu", "4a", 0, 0.0851, 0], ["Cu", "4a", 0.0051, 0.254, 0.5002], ["Ge", "4a", 0.0225, 0.4127, 0.0207], ["S", "4a", 0.3818, 0.0809, 0.1363], ["S", "4a", 0.3825, 0.2468, 0.6269], ["S", "4a", 0.386, 0.4149, 0.1244]], "relaxed_in": "MS2", "starting_structure": "a calculated one from the Materials Project"}, "values": {"bulk_modulus_in_GPa": 81, "shear_modulus_in_GPa": 34, "Young's_modulus_in_GPa": 90}, "notes_on_the_results": {"notes": ["Elastic constants in GPa (atoms relaxed under strains of about 1%, x along a and y in the plane of a and b): C₁₁ = 139, C₁₂ = 56.8, C₁₃ = 48.5, C₂₂ = 142, C₂₃ = 49.7, C₃₃ = 136, C₄₄ = 28.7, C₅₅ = 29.5, C₆₆ = 38.9, C₁₅ = 12.7, C₂₅ = −12.3, C₃₅ = 0.4, C₄₆ = −11.2.", "A polycrystal, by Hill's mean: bulk modulus 80.7 GPa, shear modulus 34.5 GPa, Young's modulus 90.5 GPa, Poisson's ratio 0.31."]}, "run_times": {"this_calculation": ["The learned potential PET-OMat, finite-difference Hessian to precondition DFT's relaxation, 8 runs (12 atoms): 11 to 13 s each on 4 vCPUs (AMD EPYC), summing to 96 s.", "VASP, MS2 relaxation in a fixed cell for the elastic constants, 8 runs (12 atoms, 9×9×9 k-mesh, 3 steps): 19 min to 2.1 h each on 32 vCPUs, summing to 5.8 h.", "Together these used 187 vCPU-hours."]}}